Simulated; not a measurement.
{"material": "amorphous Sc₀.₆Zr₀.₄O₁.₇ on monolayer WSe₂", "family": "amorphous insulators on monolayer channels", "design": {"channel": "WSe2", "host": "Sc", "guest": "Zr", "share": 0.4, "nitrogen": 0}, "what": "one periodic stack of amorphous Sc₀.₆Zr₀.₄O₁.₇ and monolayer WSe₂, with two interfaces", "formula": "Sc28W12Zr19H8O84Se24", "method": "A stack is periodic, with one perfect trigonal prismatic sheet of 12 formula units between the two faces of a film of the insulator. The film was melted and quenched alone by the learned potential PET-MAD, with every mass set to 25 u, and four hydrogens on each face, which extra anions balance (two H₂O in an oxide). Restraints kept it within 21 Å, the anions apart, and each hydrogen on an anion near its face. That potential, with D3's dispersion, laid the sheet on the film and set the stack's height. Then r²SCAN+rVV10 relaxed its atoms for up to about eight steps at Γ, and r²SCAN at one other k-point lined up the sheet and the film's middle by the potentials at their atoms. The insulator's edges are medians over 6 cells of the glass alone, which PET-MAD quenched and r²SCAN relaxed. They are from PBE0 with 1/ε∞ of exact exchange, in one snapshot of PET-MAD's zero-point and 300 K vibrations. The sheet is cut from the 2H crystal, as r²SCAN+rVV10 relaxes that. Its edges are the free sheet's in HSE06, each moved as spin–orbit coupling moves r²SCAN's. The code is our DFT code, but for the crystal, the spin–orbit shifts and the glass's ε∞, which are VASP's.", "check_against_measurements": {"summary": "This method failed its check, against 20 barriers for holes by photoemission on MoS₂ and WS₂ of one or more layers. A change of insulator was 1.31 eV off (root mean square), where 0.5 was allowed and predicting no change gives 1.28. The values were 1.0 eV off, and the worst, one each of TiO₂ and ZnO, 2.5 eV. Three changes of channel on silica were 0.95 eV off, against 0.57. Six conduction edges by internal photoemission were from 0.4 eV too low to 1.4 eV too high. These figures are from before hydrogen was tethered to the anions in the melt. The channel's gap, which the barrier for electrons subtracts, is unchecked, as are the density, the permittivity and the bonds.", "properties": {}}, "caveats": ["The barriers rest on the dipoles of the film's faces, which the potential and the assumed amount of hydrogen set, and the standard errors leave that out. The potential feels no long-range field, and nothing keeps a film unpolarised. So a stack's barriers are for the film's middle, between faces whose own can differ by 2 eV. An insulator that is grown on a sheet may meet it quite differently, and its screening of the sheet's gap isn't included.", "A stack has a gap if r²SCAN gives it over 0.3 eV at its one k-point. The others are averaged in, and the mean is unsound if they are the majority.", "By our own rule, a cell is partly crystallised if its cations' strongest Bragg peak is over half a perfect crystal's. Glassy ones have 0.15 to 0.4 of it, and some lie between.", "The hybrid's gaps of these glasses can miss those of real films by about 2 eV either way. Silica's is 9.9 eV against a measured 8.9 (Afanas'ev and Stesmans, 2000).", "The quick quench leaves defects in some films, such as molecules of water, or silicon with under four anions."], "this_stack": {"electron_barrier_ev": 1.85, "hole_barrier_ev": 2.023, "r2scan_gap_at_one_k_point_ev": 2.279}, "mean_of_all_stacks": {"electron_barrier_ev": 1.567, "hole_barrier_ev": 2.307, "percent_with_a_gap": 100.0}, "partly_crystallised": false, "strongest_bragg_peak_of_the_cations": 0.306, "closest_pair_across_without_hydrogen": {"atoms": "Se–O", "angstrom": 2.92}, "hydrogens_on_no_anion": 0, "oxygens_with_two_or_more_hydrogens": 0, "quench_ps": 14.7, "structure_from_learned_potential": {"lattice_angstrom": [[11.424, 0.0, 0.0], [-5.712, 9.894, 0.0], [0.0, 0.0, 25.794]], "sites_fractional": [["W", 0.1892, 0.661, 0.0618], ["Se", 0.8554, 0.3274, 0.9981], ["Se", 0.8553, 0.3268, 0.1272], ["W", 0.3562, 0.995, 0.0618], ["Se", 0.0215, 0.6606, 0.9981], ["Se", 0.0234, 0.6612, 0.1268], ["W", 0.1891, 0.16, 0.0624], ["Se", 0.8553, 0.8269, 0.9998], ["Se", 0.8556, 0.8268, 0.127], ["W", 0.356, 0.4943, 0.0622], ["Se", 0.022, 0.16, 0.9981], ["Se", 0.0221, 0.1594, 0.1265], ["W", 0.5232, 0.8281, 0.0616], ["Se", 0.1884, 0.493, 0.9978], ["Se", 0.1887, 0.4939, 0.1261], ["W", 0.5221, 0.3271, 0.0627], ["Se", 0.1884, 0.9936, 0.9977], ["Se", 0.1899, 0.9942, 0.127], ["W", 0.6879, 0.6596, 0.0628], ["Se", 0.3557, 0.3271, 0.9981], ["Se", 0.3549, 0.3276, 0.1271], ["W", 0.8547, 0.9941, 0.0627], ["Se", 0.5227, 0.6603, 0.9976], ["Se", 0.5225, 0.6618, 0.1263], ["W", 0.6885, 0.1605, 0.0624], ["Se", 0.3556, 0.8275, 0.9972], ["Se", 0.3569, 0.8282, 0.1251], ["W", 0.8551, 0.4936, 0.0628], ["Se", 0.5228, 0.1617, 0.9976], ["Se", 0.5222, 0.1604, 0.1268], ["W", 0.0235, 0.8278, 0.0629], ["Se", 0.6887, 0.4936, 0.9983], ["Se", 0.6888, 0.4936, 0.1274], ["W", 0.0215, 0.3264, 0.0625], ["Se", 0.6897, 0.9949, 0.9974], ["Se", 0.688, 0.9938, 0.127], ["O", 0.8739, 0.3556, 0.8074], ["Sc", 0.5444, 0.6778, 0.4098], ["O", 0.4039, 0.4251, 0.7059], ["O", 0.2188, 0.5701, 0.5158], ["Zr", 0.1337, 0.1031, 0.7226], ["O", 0.1532, 0.8522, 0.6736], ["Sc", 0.2552, 0.4682, 0.7236], ["Sc", 0.5127, 0.3204, 0.7065], ["O", 0.5587, 0.2695, 0.3356], ["O", 0.3488, 0.7524, 0.6558], ["Sc", 0.9391, 0.2411, 0.4318], ["Sc", 0.5468, 0.8198, 0.6105], ["Zr", 0.7432, 0.9007, 0.4941], ["Zr", 0.8684, 0.7648, 0.3081], ["O", 0.9615, 0.9658, 0.3427], ["O", 0.763, 0.2261, 0.4005], ["O", 0.4136, 0.5939, 0.3473], ["Sc", 0.3496, 0.7464, 0.4834], ["Zr", 0.445, 0.5253, 0.5148], ["O", 0.1395, 0.4073, 0.3215], ["Sc", 0.3512, 0.0355, 0.4154], ["Zr", 0.9007, 0.8388, 0.8055], ["O", 0.9654, 0.5296, 0.3251], ["O", 0.452, 0.9988, 0.3565], ["O", 0.6694, 0.2875, 0.716], ["Sc", 0.5004, 0.0373, 0.5252], ["O", 0.6077, 0.9617, 0.774], ["O", 0.505, 0.1646, 0.4573], ["O", 0.0468, 0.4549, 0.4241], ["O", 0.1847, 0.1496, 0.6462], ["O", 0.8925, 0.2959, 0.4987], ["O", 0.2613, 0.7749, 0.768], ["Zr", 0.374, 0.2088, 0.3043], ["Sc", 0.0779, 0.6343, 0.3901], ["Sc", 0.6443, 0.1459, 0.3374], ["O", 0.4134, 0.3982, 0.2861], ["O", 0.5255, 0.8031, 0.2822], ["Zr", 0.9568, 0.2447, 0.7717], ["O", 0.5007, 0.3304, 0.6274], ["O", 0.5176, 0.7281, 0.4856], ["O", 0.8028, 0.5592, 0.6148], ["Zr", 0.1127, 0.8709, 0.5115], ["O", 0.4017, 0.8324, 0.5628], ["O", 0.3704, 0.0825, 0.2483], ["O", 0.6519, 0.2355, 0.537], ["Sc", 0.775, 0.9594, 0.7304], ["O", 0.3405, 0.1505, 0.7333], ["Zr", 0.9639, 0.0723, 0.2743], ["O", 0.3982, 0.4875, 0.4399], ["O", 0.8497, 0.8887, 0.2516], ["O", 0.7041, 0.5715, 0.2902], ["O", 0.7862, 0.2901, 0.6252], ["O", 0.1512, 0.9787, 0.4462], ["O", 0.7162, 0.4549, 0.4134], ["O", 0.3846, 0.0644, 0.5788], ["O", 0.6211, 0.9084, 0.6821], ["Sc", 0.309, 0.1862, 0.5858], ["Sc", 0.232, 0.4634, 0.3954], ["Sc", 0.8113, 0.4763, 0.7493], ["Sc", 0.09, 0.0776, 0.4022], ["O", 0.8183, 0.4836, 0.5053], ["Zr", 0.319, 0.9042, 0.6264], ["O", 0.1491, 0.2696, 0.7578], ["O", 0.1345, 0.0347, 0.5546], ["O", 0.8915, 0.045, 0.5405], ["O", 0.9257, 0.8288, 0.6179], ["O", 0.7391, 0.7814, 0.7616], ["O", 0.2054, 0.7592, 0.337], ["Sc", 0.7957, 0.16, 0.5592], ["O", 0.9651, 0.207, 0.6137], ["Sc", 0.405, 0.8039, 0.3479], ["Sc", 0.4138, 0.4666, 0.6285], ["Sc", 0.68, 0.395, 0.5792], ["O", 0.9222, 0.6736, 0.7913], ["O", 0.2907, 0.6735, 0.4104], ["O", 0.045, 0.6804, 0.4652], ["Sc", 0.9942, 0.6898, 0.6282], ["Sc", 0.0162, 0.5029, 0.5048], ["Zr", 0.5316, 0.6123, 0.2893], ["O", 0.9149, 0.0518, 0.7912], ["O", 0.3233, 0.9085, 0.4785], ["O", 0.372, 0.5581, 0.2327], ["O", 0.8318, 0.166, 0.7134], ["O", 0.685, 0.7464, 0.3413], ["Zr", 0.0983, 0.7632, 0.7442], ["Sc", 0.7655, 0.9431, 0.367], ["Zr", 0.9602, 0.3686, 0.2823], ["O", 0.6629, 0.0201, 0.4997], ["Zr", 0.1182, 0.6913, 0.2675], ["O", 0.7631, 0.3021, 0.289], ["O", 0.1505, 0.779, 0.5757], ["O", 0.4486, 0.0131, 0.6885], ["O", 0.9668, 0.593, 0.7004], ["O", 0.085, 0.9345, 0.7683], ["O", 0.1202, 0.2621, 0.4145], ["O", 0.0158, 0.2533, 0.2381], ["Sc", 0.7409, 0.6888, 0.5919], ["O", 0.6483, 0.4925, 0.7465], ["O", 0.1747, 0.1702, 0.2761], ["O", 0.0363, 0.5155, 0.5947], ["O", 0.9495, 0.0118, 0.6881], ["O", 0.6917, 0.8236, 0.5675], ["O", 0.4182, 0.6436, 0.746], ["Zr", 0.6527, 0.1217, 0.6739], ["Sc", 0.5777, 0.6175, 0.7271], ["O", 0.5993, 0.6419, 0.6511], ["O", 0.0488, 0.4119, 0.7256], ["Zr", 0.9864, 0.3683, 0.6479], ["O", 0.5777, 0.8674, 0.3937], ["Zr", 0.8357, 0.6415, 0.453], ["Sc", 0.2225, 0.3645, 0.2615], ["O", 0.8253, 0.1029, 0.3179], ["O", 0.0577, 0.5147, 0.2317], ["O", 0.4245, 0.6149, 0.582], ["Sc", 0.7437, 0.4475, 0.3332], ["O", 0.0045, 0.769, 0.2586], ["O", 0.8774, 0.031, 0.4313], ["O", 0.3086, 0.8076, 0.2384], ["O", 0.2757, 0.1311, 0.3695], ["O", 0.6126, 0.5275, 0.5402], ["O", 0.9158, 0.696, 0.3784], ["O", 0.3317, 0.358, 0.5584], ["O", 0.9092, 0.7814, 0.5139], ["O", 0.2197, 0.462, 0.6469], ["Zr", 0.7032, 0.3026, 0.4606], ["Sc", 0.2487, 0.6168, 0.5929], ["Zr", 0.9907, 0.0291, 0.6051], ["O", 0.7272, 0.7391, 0.4436], ["Sc", 0.4341, 0.8257, 0.7307], ["O", 0.6187, 0.0351, 0.6016], ["O", 0.8774, 0.8394, 0.8785], ["H", 0.3071, 0.0626, 0.2203], ["H", 0.3511, 0.625, 0.2201], ["H", 0.4775, 0.8133, 0.253], ["H", 0.3452, 0.9053, 0.2409], ["H", 0.3631, 0.0796, 0.7259], ["H", 0.6067, 0.9832, 0.8099], ["H", 0.8682, 0.838, 0.9157], ["H", 0.854, 0.3593, 0.8434]]}, "structure_after_r2scan": {"lattice_angstrom": [[11.424, 0.0, 0.0], [-5.712, 9.894, 0.0], [0.0, 0.0, 25.794]], "sites_fractional": [["W", 0.2284, 0.6213, 0.0682], ["Se", 0.8947, 0.2888, 0.0027], ["Se", 0.8932, 0.2883, 0.1321], ["W", 0.3949, 0.955, 0.0675], ["Se", 0.0625, 0.6222, 0.0033], ["Se", 0.0615, 0.6232, 0.1324], ["W", 0.2279, 0.1214, 0.0677], ["Se", 0.8949, 0.7876, 0.0036], ["Se", 0.8947, 0.7883, 0.1326], ["W", 0.3951, 0.4548, 0.0681], ["Se", 0.0612, 0.1211, 0.0029], ["Se", 0.0601, 0.1198, 0.1325], ["W", 0.5629, 0.7882, 0.0671], ["Se", 0.2278, 0.4543, 0.0035], ["Se", 0.2258, 0.4515, 0.1324], ["W", 0.562, 0.2884, 0.068], ["Se", 0.2285, 0.9555, 0.0028], ["Se", 0.2286, 0.9556, 0.1326], ["W", 0.7281, 0.6207, 0.0678], ["Se", 0.3951, 0.2886, 0.0034], ["Se", 0.395, 0.288, 0.1329], ["W", 0.8941, 0.9546, 0.0676], ["Se", 0.5614, 0.6203, 0.0028], ["Se", 0.563, 0.6223, 0.1326], ["W", 0.7279, 0.1215, 0.0673], ["Se", 0.3946, 0.7874, 0.0029], ["Se", 0.3981, 0.7892, 0.1314], ["W", 0.8946, 0.4555, 0.0677], ["Se", 0.5611, 0.1219, 0.0028], ["Se", 0.5618, 0.1211, 0.1325], ["W", 0.0623, 0.7893, 0.0678], ["Se", 0.7281, 0.4545, 0.0029], ["Se", 0.7284, 0.4549, 0.1331], ["W", 0.0597, 0.2867, 0.0677], ["Se", 0.7286, 0.9552, 0.0024], ["Se", 0.7281, 0.9552, 0.1324], ["O", 0.8576, 0.3672, 0.8038], ["Sc", 0.5405, 0.6859, 0.4086], ["O", 0.3924, 0.4361, 0.7036], ["O", 0.2077, 0.581, 0.514], ["Zr", 0.1188, 0.1119, 0.7198], ["O", 0.1412, 0.866, 0.6726], ["Sc", 0.2426, 0.4783, 0.7214], ["Sc", 0.4989, 0.3299, 0.705], ["O", 0.5448, 0.2917, 0.3379], ["O", 0.3383, 0.7635, 0.6541], ["Sc", 0.9229, 0.2482, 0.4284], ["Sc", 0.5362, 0.8296, 0.6088], ["Zr", 0.7248, 0.9127, 0.4894], ["Zr", 0.8637, 0.7742, 0.3052], ["O", 0.959, 0.9754, 0.3398], ["O", 0.744, 0.2345, 0.3967], ["O", 0.4085, 0.6144, 0.3462], ["Sc", 0.3389, 0.7584, 0.4823], ["Zr", 0.4325, 0.5341, 0.5131], ["O", 0.1299, 0.3949, 0.3248], ["Sc", 0.3341, 0.0502, 0.4154], ["Zr", 0.8864, 0.8499, 0.8055], ["O", 0.9548, 0.524, 0.3233], ["O", 0.4319, 0.0031, 0.3605], ["O", 0.6573, 0.299, 0.7131], ["Sc", 0.4864, 0.0494, 0.5241], ["O", 0.5955, 0.9654, 0.7742], ["O", 0.4897, 0.1797, 0.4571], ["O", 0.0348, 0.4617, 0.4218], ["O", 0.1705, 0.1601, 0.6435], ["O", 0.8753, 0.3037, 0.4951], ["O", 0.2494, 0.7885, 0.766], ["Zr", 0.3591, 0.2315, 0.3026], ["Sc", 0.0689, 0.64, 0.3872], ["Sc", 0.6093, 0.1616, 0.3357], ["O", 0.4022, 0.4212, 0.283], ["O", 0.5346, 0.8378, 0.2865], ["Zr", 0.9434, 0.2553, 0.7705], ["O", 0.4867, 0.3398, 0.6257], ["O", 0.5047, 0.7359, 0.4835], ["O", 0.7897, 0.5701, 0.6144], ["Zr", 0.1047, 0.8792, 0.5106], ["O", 0.3915, 0.8444, 0.5609], ["O", 0.3937, 0.1048, 0.257], ["O", 0.6392, 0.2457, 0.5359], ["Sc", 0.7624, 0.969, 0.7283], ["O", 0.3251, 0.1598, 0.7314], ["Zr", 0.9726, 0.0846, 0.2705], ["O", 0.3913, 0.4958, 0.4377], ["O", 0.8482, 0.8986, 0.2492], ["O", 0.6936, 0.5823, 0.2887], ["O", 0.775, 0.3014, 0.623], ["O", 0.1334, 0.9834, 0.4442], ["O", 0.7096, 0.4669, 0.412], ["O", 0.3714, 0.074, 0.5786], ["O", 0.6089, 0.921, 0.6806], ["Sc", 0.2954, 0.1965, 0.5839], ["Sc", 0.2212, 0.4682, 0.3959], ["Sc", 0.799, 0.4872, 0.7474], ["Sc", 0.0737, 0.087, 0.4023], ["O", 0.8063, 0.4929, 0.504], ["Zr", 0.3071, 0.9145, 0.6263], ["O", 0.1348, 0.2784, 0.7543], ["O", 0.1218, 0.0433, 0.5522], ["O", 0.8767, 0.0544, 0.5363], ["O", 0.9138, 0.84, 0.6169], ["O", 0.7278, 0.7917, 0.7597], ["O", 0.1985, 0.7545, 0.3312], ["Sc", 0.7836, 0.1711, 0.5569], ["O", 0.951, 0.2158, 0.6109], ["Sc", 0.397, 0.812, 0.3499], ["Sc", 0.4034, 0.4784, 0.6262], ["Sc", 0.6674, 0.4055, 0.5784], ["O", 0.9087, 0.6858, 0.7901], ["O", 0.2785, 0.6823, 0.4103], ["O", 0.0379, 0.6882, 0.4628], ["Sc", 0.9809, 0.7022, 0.627], ["Sc", 0.0042, 0.5105, 0.5028], ["Zr", 0.5275, 0.6292, 0.2882], ["O", 0.9018, 0.0621, 0.7891], ["O", 0.3106, 0.9211, 0.4776], ["O", 0.3747, 0.5962, 0.2331], ["O", 0.8186, 0.1764, 0.712], ["O", 0.6823, 0.7581, 0.3411], ["Zr", 0.0849, 0.7752, 0.7433], ["Sc", 0.7554, 0.9573, 0.3601], ["Zr", 0.9398, 0.3485, 0.2893], ["O", 0.6466, 0.0327, 0.4965], ["Zr", 0.1073, 0.679, 0.2639], ["O", 0.7463, 0.3058, 0.2871], ["O", 0.1413, 0.7863, 0.5758], ["O", 0.4381, 0.0249, 0.6873], ["O", 0.9558, 0.6054, 0.699], ["O", 0.0687, 0.9445, 0.7669], ["O", 0.1078, 0.2709, 0.4198], ["O", 0.9996, 0.2543, 0.2352], ["Sc", 0.7297, 0.7006, 0.5897], ["O", 0.6354, 0.5025, 0.7441], ["O", 0.1782, 0.1906, 0.2658], ["O", 0.023, 0.522, 0.5917], ["O", 0.9353, 0.0223, 0.685], ["O", 0.68, 0.8345, 0.5641], ["O", 0.4053, 0.6538, 0.7439], ["Zr", 0.6418, 0.1335, 0.6715], ["Sc", 0.5653, 0.6281, 0.7253], ["O", 0.5871, 0.657, 0.649], ["O", 0.0358, 0.4219, 0.7238], ["Zr", 0.9746, 0.3774, 0.646], ["O", 0.5757, 0.8779, 0.3952], ["Zr", 0.8304, 0.6507, 0.4513], ["Sc", 0.2094, 0.3973, 0.2555], ["O", 0.8521, 0.1367, 0.3187], ["O", 0.0841, 0.5015, 0.2402], ["O", 0.4114, 0.6258, 0.5799], ["Sc", 0.7394, 0.4618, 0.3315], ["O", 0.9808, 0.7448, 0.2563], ["O", 0.8616, 0.0378, 0.4266], ["O", 0.2895, 0.8112, 0.2311], ["O", 0.2605, 0.147, 0.3675], ["O", 0.5955, 0.5335, 0.542], ["O", 0.9083, 0.6987, 0.3747], ["O", 0.3164, 0.3679, 0.5566], ["O", 0.9033, 0.7808, 0.5154], ["O", 0.2066, 0.4722, 0.6449], ["Zr", 0.69, 0.3121, 0.459], ["Sc", 0.2352, 0.6272, 0.5913], ["Zr", 0.9767, 0.0394, 0.6017], ["O", 0.7185, 0.7439, 0.4455], ["Sc", 0.4226, 0.8366, 0.73], ["O", 0.6092, 0.0451, 0.5994], ["O", 0.8534, 0.8447, 0.8792], ["H", 0.3798, 0.1048, 0.2201], ["H", 0.3518, 0.6656, 0.2257], ["H", 0.5051, 0.8576, 0.2542], ["H", 0.3285, 0.9057, 0.2412], ["H", 0.3489, 0.0894, 0.7248], ["H", 0.5954, 0.9723, 0.8113], ["H", 0.8692, 0.8288, 0.9143], ["H", 0.8186, 0.3541, 0.8379]]}, "definitions": "The barrier for holes is the channel's valence edge less the insulator's, and that for electrons is the insulator's conduction edge less the channel's. By our own rule, the glass's valence edge passes over one filled level for every 20 anions, which in oxides usually puts it 0.2 to 0.7 eV under the highest, and with nitrogen can put it further. Its conduction edge passes over up to as many empty levels that are spread over fewer than ten atoms.", "run_times": ["r²SCAN and HSE06 on the channel in our DFT code, 2 runs (3 to 12 atoms): 24 to 45 s each on 16 vCPUs (AMD EPYC, Intel Xeon).", "melt, quench and vibrations of the glass with PET-MAD, 6 runs (108 atoms): 1,836 to 2,384 s each on 4 vCPUs (AMD EPYC).", "r²SCAN relaxation of the glass in our DFT code, 6 runs (108 atoms): 117 to 609 s each on 16 vCPUs (AMD EPYC, Intel Xeon).", "levels of the glass in our DFT code, once with HSE06 and twice with dielectric-dependent PBE0, 6 runs (108 atoms): 247 to 283 s each on 16 vCPUs (AMD EPYC).", "melt and quench of the film with PET-MAD, 16 runs (139 atoms): 2,027 to 5,339 s each on 4 vCPUs (AMD EPYC).", "relaxation of the sheet on the film with PET-MAD and D3, 16 runs (175 atoms): 503 to 1,194 s each on 4 vCPUs (AMD EPYC).", "r²SCAN+rVV10 relaxation of the stack in our DFT code, 16 runs (175 atoms): 86 to 347 s each on 16 vCPUs (AMD EPYC)."]}